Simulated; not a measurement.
{"formula": "Li2InIO6", "space_group": "R3", "property": "band gap", "method": {"name": "HSE06, without phonons or spin–orbit coupling, but for the values that name the coupling", "program": "dft", "known_error": "In our tests on 31 oxides and halides of Zn, Cd, Ga, In, Ge, Sn or Sb, HSE06's gap was nearly always narrower than the measured one, by 0.55 eV on average."}, "notes": ["The change that spin–orbit coupling makes to the gap is from HSE06 made self-consistent with it.", "Coordinates of k are in the reciprocal axes of the conventional cell."], "values": {"band_gap_eV": 3.46, "gap_type": "indirect", "valence_top_at": "zone-boundary point k = (0, 0.5, 1)", "conduction_bottom_at": "Γ", "least_direct_gap_eV": 3.62, "least_direct_gap_at": "Γ", "band_gap_with_spin_orbit_eV": 3.47, "least_direct_gap_with_spin_orbit_eV": 3.62}, "structure": {"cell": {"a": 5.157, "c": 13.816}, "sites": [["Li", "3a", 0, 0, 0], ["Li", "3a", 0, 0, 0.4884], ["In", "3a", 0, 0, 0.2113], ["I", "3a", 0, 0, 0.7033], ["O", "9b", 0, 0.7103, 0.6197], ["O", "9b", 0.0145, 0.3722, 0.4425]], "relaxed_in": "r²SCAN", "starting_structure": "a calculated one from the Alexandria database"}, "ground_state": {"method": "r²SCAN", "program": "dft", "energy_above_hull_meV_per_atom": 0, "band_gap_eV": 2.41, "band_gap_with_spin_orbit_eV": 2.42, "magnetic_order": "none"}, "run_times": {"this_property": ["HSE06 single point with band energies, 2 runs (10 atoms): 8 s (50 k-points, bands at 1 k-point) and 24 s (98 k-points, bands at 4 k-points) on 16 vCPUs (Intel Xeon).", "HSE06+SOC single point with band energies (10 atoms, 50 k-points, bands at 1 k-point): 86 s on 16 vCPUs (Intel Xeon).", "Together these used 31 vCPU-minutes."]}}